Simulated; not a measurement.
{"formula": "Ba2TcO4", "space_group": "I4/mmm", "property": "magnetic ordering temperature, exchange couplings and magnons", "method": {"name": "r²SCAN linear response, with a classical Monte Carlo", "program": "Our DFT code and UppASD 6.0.2", "known_error": "On insulators it came within a fifth of the measured ordering temperature for 10 of 16 in our first test, but within a quarter for only 3 of 11 in a second, where it gave 0.5 to 5 times the measured one."}, "notes": ["The spins are turned slightly, with all the electrons free to relax, and the energy is mapped on E = −Σ J e·e over pairs of unit vectors, so a positive J favours parallel spins.", "The response is on a k-mesh of 90 points, with 152 empty bands and a smearing of 0.05 eV.", "Moments on 4d and 5d elements, here Tc, often shrink when they're turned far, which this model leaves out. Of the insulators on which we first tested this response against measurement, only one had such spins.", "The Curie–Weiss temperature is much rougher than an ordering temperature, and can have the wrong sign where couplings compete.", "A coupling's neighbours are the number of such pairs that an atom of its first site has, on average.", "With the same couplings, quantum spins S would have mean-field and Curie–Weiss temperatures (S + 1)/S times as large as these classical ones.", "The remaining notes are on the crystal's structure and ground state.", "r²SCAN can choose the wrong magnetic order, or give one to a crystal that really has none."], "caution": "Some of these results are doubtful; see the notes after them.", "structure": {"cell": {"a": 4.025, "c": 13.412}, "sites": [["Ba", "4e", 0, 0, 0.3543], ["Tc", "2a", 0, 0, 0], ["O", "4c", 0, 0.5, 0], ["O", "4e", 0, 0, 0.1531]], "relaxed_in": "r²SCAN", "starting_structure": "a calculated one from the Open Quantum Materials Database"}, "values": {"neel_temperature_K": 393, "mean_field_temperature_K": 900, "curie_weiss_temperature_K": -834, "model_keeps_the_order": true, "magnon_bandwidth_meV": 177, "fastest_magnon_speed_km_per_s": 78, "mean_spins_with_what_they_induce_μB": {"Tc": 2.66}, "chief_couplings": [{"pair": "Tc–Tc", "distance_Å": 4.02, "neighbours": 4, "spins": "opposed", "J_meV": -55.3}, {"pair": "Tc–Tc", "distance_Å": 5.69, "neighbours": 4, "spins": "parallel", "J_meV": 1.5}, {"pair": "Tc–Tc", "distance_Å": 7.29, "neighbours": 4, "spins": "parallel", "J_meV": -0.07}, {"pair": "Tc–Tc", "distance_Å": 7.29, "neighbours": 4, "spins": "opposed", "J_meV": -0.03}, {"pair": "Tc–Tc", "distance_Å": 8.05, "neighbours": 4, "spins": "parallel", "J_meV": 0.7}]}, "ground_state": {"method": "r²SCAN", "program": "our DFT code", "energy_above_hull_meV_per_atom": 0, "magnetic_order": "antiferromagnetic"}, "repeats": [{"of": "the spins' linear response", "report": ["Exchange couplings from the energies of collinear orders, by VASP with r²SCAN, with the relaxed crystal held. 14 runs were made, in cells of up to 28 atoms. The k-meshes have 12 to 36 points.", "They are fitted to E = −Σ J e·e over pairs of unit vectors, so a positive J favours parallel spins. There are 4 couplings, out to 8.0 Å, which take in those of longer bonds. Of those, 2 are too small to tell from none, and taken as none. The fit misses the energies by 3.3 meV per spin, over a range of 290. So large a misfit could hide weak couplings that matter, so the results are rough. The spins are Tc 2.9 μB, by the orders' net moments.", "The chief couplings in meV, each with the first atom's number of such neighbours and how their spins lie: Tc–Tc −73.0 (4 at 4.02 Å, opposed), −5.1 (4 at 8.05 Å, parallel).", "All of one atom's couplings add up to: Tc +272 meV. In such a sum each counts as positive where it favours this order. In the model, parallel spins lie 292 meV per spin above this order, with the structure held. A ground state's lead needn't agree, since there parallel spins relax a structure of their own.", "In the model this order is stable against every small turn, so no spiral, canting or other order lies lower.", "In a classical Monte Carlo (UppASD) it orders at 373 K, against 1050 K in mean field. In one direction its order has next to no stiffness, since its layers are hardly coupled or since couplings cancel, and a lone layer of such spins never quite orders. So the Monte Carlo's figure is only an estimate: the temperature at which the order spreads across the finite sample that was simulated, or across one of its layers. The real temperature would depend on the anisotropy, which is left out. The Curie–Weiss temperature is −1210 K for these classical spins, and would be (S + 1)/S times that for quantum spins S with the same magnons.", "Magnons, by UppASD's linear spin-wave theory without anisotropy: their band is 200 meV wide, and long waves travel at 73 km/s in the fastest direction. Their speed in the slowest couldn't be settled."], "run_times": {"this_calculation": ["UppASD, classical Heisenberg Monte Carlo temperature scan with the model's ground state and spin waves (2 spins and 8 couplings per cell, supercells of some thousands of spins): 33 s on 16 vCPUs (AMD EPYC)."]}}], "notes_on_the_results": {"notes": ["In this calculation it is an insulator.", "All of one atom's couplings add up to: Tc +233 meV. In such a sum each counts as positive where it favours this order. The model fades them out between 7 and 14 Å, and each sum is of the faded ones, though the chief couplings are given whole. In the model, parallel spins lie 224 meV per spin above this order, with the structure held.", "In the model this order is stable against every small turn, so no spiral, canting or other order lies lower.", "In one direction its order has next to no stiffness, since its layers or chains are hardly coupled or since couplings cancel, and a lone layer or chain of such spins never quite orders. So the Monte Carlo's figure is only an estimate: the temperature at which the order spreads across the finite sample that was simulated, or across one of its layers. Whether and where the real crystal orders would depend on its anisotropy and on quantum fluctuations, which are left out.", "The magnons are from linear spin-wave theory without anisotropy. The long waves' speed in the slowest direction couldn't be settled.", "The remaining notes are on the crystal's structure and ground state.", "Without a U, the gap in r²SCAN of a compound with moments on an open d shell can be several times too narrow."]}, "run_times": {"this_property": ["Our DFT code, r²SCAN single point (14 atoms, 64 k-points, spin-polarised, light settings): 6 s on 4 vCPUs (AMD EPYC).", "Our DFT code, r²SCAN single point with exchange couplings (14 atoms, 90 k-points, spin-polarised): 57 s on 16 vCPUs (AMD EPYC).", "UppASD, classical Heisenberg Monte Carlo temperature scan with the model's ground state and spin waves (2 spins and 102 couplings per cell, supercells of some thousands of spins): 22 s on 16 vCPUs (Intel Xeon).", "Together these used 21 vCPU-minutes."]}}